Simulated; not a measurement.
{"material": "ZrGe on CdS(0001)", "family": "metallic compounds on III–V and II–VI semiconductors", "design": {"semiconductor": "CdS", "face": "(0001)", "contact": "ZrGe"}, "name": "ZrGe on CdS(0001)", "semiconductor": "CdS", "semiconductor_face": "(0001)", "contact": "ZrGe", "contact_structure": "FeB type", "contact_space_group": "Pnma", "spin": "none, so any magnetic order is left out", "terminating_element": null, "segregated_element": null, "method": "Periodic cells of alternating semiconductor and contact, each with two interfaces and its own orientation of the contact, which takes the strain. The learned potential PET-MAD chose each cell's endings and arrangement. Our DFT code then relaxed all but the semiconductor's middle in r²SCAN (PAW, 480 eV). A barrier joins r²SCAN's Fermi level to the bulk's HSE06 band edges through the electrostatic potential in that middle, with spin–orbit coupling in the valence edge. It is the named face's, and the interface energy is the mean of that face's and the opposite one's. The interface energy is against the bulk semiconductor and the strained contact, whose strain energy is the learned potential's, at the chemical potentials given, which are in the middle of any range that is left free, and against the pure element for any added atoms. That with no reservoir has each cell at the potentials that favour it least, of those that the two crystals allow. A relaxation has settled once its forces are under 0.12 eV/Å and the next step promises under 0.03 eV, or once they are under 0.35 eV/Å and two steps have gained under 0.03 eV.", "check_against_measurements": {"summary": "This method failed its comparison with measurements on such contacts. Against 47 published barriers of cleanly laid contacts on III–V crystals, nearly all pure metals and two on an antimony-covered face, it was 0.30 eV off (root mean square), and 0.19 eV too low on average. The difference between two contacts on one crystal was 0.22 eV off, which is worse than the 0.17 eV of predicting none, though the difference between two semiconductors under one metal did beat that. These compounds, the ordered alloys and interface energies are unchecked. So these values are this method's, and aren't known to be a real contact's.", "properties": {}}, "notes": ["on this polar face the barrier is rough, as the potential's slope in the semiconductor's middle is followed in a straight line to the face", "every interface is clean and at 0 K; the search lets the outer 3 to 4 Å of each crystal mix, which for a reactive metal can take up most or all of the contact, as that may be only 11 Å thick", "the search is short and can miss the lowest arrangement, and the barriers have no image lowering or band bending", "the k-mesh is shifted to leave out the zone's centre, so states at a band's very edge aren't sampled; a negative barrier means that the Fermi level lies in the band, and its size is rough", "VASP supplied the band edges' small steps from the k-mesh to the true extrema, and the spin–orbit shift", "the search could add or remove outer atoms, so the element that meets the contact needn't be the one that usually ends this face", "the comparison with measurements above has no II–VI crystal; in a separate one, electron barriers on ZnS, ZnTe and CdTe were nearly 0.4 eV too low"], "caution": "Some of these results are doubtful; see the notes after them.", "electron_barrier_eV": -0.27, "hole_barrier_eV": 2.43, "hse06_band_gap_eV": 2.16, "interface_energy_J_per_m2": -0.01, "interface_energy_with_no_reservoir_J_per_m2": 1.12, "values_are": "means over the cells", "cells_without_a_result": 0, "barrier_standard_error_eV": 0.14, "barrier_standard_error_is": "from the 0.14 eV by which such a contact's cells usually scatter", "chemical_potentials_against_the_elements_eV": {"Cd": -0.81, "S": -0.81, "Zr": -0.88, "Ge": -0.88}, "cells": [{"contact_face": "(001)", "contact_strains_percent": [6.6, 1.7], "area_angstrom2": 60.2, "formula": "Cd28Ge20S32Zr26", "electron_barrier_eV": -0.27, "hole_barrier_eV": 2.43, "interface_energy_J_per_m2": -0.01, "rough_electron_barrier_at_the_opposite_face_eV": 0.27, "k_mesh": [4, 4, 1], "largest_force_eV_per_angstrom": 0.118, "relaxation_settled": true, "thickest_mixed_layer_angstrom": 0.6, "contact_atoms": 46, "contact_atoms_over_3.6_angstrom_from_the_semiconductors": 26, "structure_from_the_learned_potential": {"lattice_angstrom": [[8.341, 0.0, 0.0], [-4.17, 7.223, 0.0], [1.69, 0.67, 41.037]], "species": ["Zr", "Ge", "Ge", "Zr", "Zr", "Ge", "Ge", "Zr", "S", "Zr", "Zr", "Zr", "Zr", "S", "Cd", "S", "S", "Cd", "Cd", "Cd", "S", "S", "S", "S", "Cd", "Cd", "Cd", "Cd", "S", "S", "S", "S", "Cd", "Cd", "Cd", "Cd", "S", "S", "S", "S", "Cd", "Cd", "Cd", "Cd", "S", "S", "S", "S", "Cd", "Cd", "Cd", "Cd", "S", "S", "S", "S", "Cd", "Cd", "Cd", "Cd", "S", "S", "S", "S", "Cd", "Cd", "Cd", "Cd", "S", "S", "S", "S", "Zr", "Zr", "Zr", "Zr", "Ge", "Ge", "Zr", "Ge", "Ge", "Zr", "Zr", "Zr", "Ge", "Ge", "Ge", "Ge", "Zr", "Zr", "Zr", "Zr", "Ge", "Ge", "Ge", "Ge", "Zr", "Zr", "Zr", "Zr", "Ge", "Ge", "Ge", "Ge", "Zr", "Zr"], "cartesian_positions_angstrom": [[-3.774, 6.392, -16.747], [6.732, 1.147, -16.782], [2.418, 1.156, -16.785], [0.397, 6.434, -16.711], [0.392, 2.859, -15.802], [2.533, 4.768, -15.606], [-1.748, 4.785, -15.601], [4.601, 2.614, -15.597], [4.563, 0.351, -14.249], [7.052, 0.426, -14.088], [2.088, 0.334, -14.118], [0.387, 5.096, -13.631], [4.483, 5.035, -13.568], [0.521, 2.245, -13.341], [5.416, 2.494, -12.422], [-1.748, 5.577, -12.233], [2.434, 5.659, -12.156], [2.953, 3.262, -11.217], [3.181, 0.515, -11.034], [7.022, 0.888, -10.896], [6.258, 3.538, -9.066], [2.126, 3.597, -8.859], [0.056, 0.062, -8.965], [0.015, 7.188, -8.815], [2.197, 6.005, -8.052], [-2.051, 5.836, -8.052], [-0.04, 2.47, -8.023], [4.274, 2.421, -8.002], [2.085, 6.019, -5.5], [4.17, 2.408, -5.5], [-2.085, 6.019, -5.5], [0.0, 2.408, -5.5], [0.0, 0.0, -4.666], [-2.085, 3.612, -4.666], [4.17, 0.0, -4.666], [2.085, 3.612, -4.666], [0.0, 0.0, -2.112], [-2.085, 3.612, -2.112], [4.17, 0.0, -2.112], [2.085, 3.612, -2.112], [2.085, 6.019, -1.277], [4.17, 2.408, -1.277], [-2.085, 6.019, -1.277], [0.0, 2.408, -1.277], [2.085, 6.019, 1.277], [4.17, 2.408, 1.277], [-2.085, 6.019, 1.277], [0.0, 2.408, 1.277], [0.0, 0.0, 2.112], [-2.085, 3.612, 2.112], [4.17, 0.0, 2.112], [2.085, 3.612, 2.112], [0.0, 0.0, 4.666], [-2.085, 3.612, 4.666], [4.17, 0.0, 4.666], [2.085, 3.612, 4.666], [2.085, 6.019, 5.5], [4.17, 2.408, 5.5], [-2.085, 6.019, 5.5], [0.0, 2.408, 5.5], [-2.078, 6.108, 8.04], [4.117, 2.339, 8.076], [0.054, 2.338, 8.075], [2.09, 6.12, 8.14], [2.084, 3.683, 8.586], [-2.087, 3.655, 8.463], [-4.127, 7.199, 9.077], [-0.031, 7.202, 9.08], [6.261, 3.256, 10.935], [4.353, 6.857, 11.618], [-0.176, 6.856, 11.619], [2.091, 4.356, 12.009], [4.549, 4.372, 12.325], [-0.366, 4.37, 12.33], [2.09, 6.926, 13.325], [-2.084, 7.097, 13.505], [4.281, 1.883, 13.755], [-0.101, 1.886, 13.76], [2.092, 3.415, 14.604], [4.177, 5.467, 14.809], [-0.0, 5.464, 14.81], [6.256, 3.503, 14.943], [4.159, 0.841, 16.257], [0.015, 0.841, 16.259], [2.087, 6.105, 16.294], [-2.084, 6.109, 16.356], [6.259, 2.47, 17.426], [2.088, 2.523, 17.282], [4.156, 4.444, 17.461], [0.017, 4.444, 17.462], [2.085, 7.066, 18.903], [-2.085, 7.091, 18.903], [4.166, 1.823, 19.005], [0.007, 1.822, 19.006], [4.181, 5.436, 20.01], [-0.006, 5.436, 20.01], [6.256, 3.479, 20.131], [2.086, 3.494, 20.086], [4.19, 0.83, 21.552], [-0.022, 0.826, 21.551], [2.084, 6.113, 21.716], [-2.085, 6.133, 21.697], [6.26, 2.506, 22.674], [2.085, 2.498, 22.603], [4.179, 4.472, 22.789], [-0.011, 4.474, 22.79]]}, "structure_relaxed_in_r2scan": {"lattice_angstrom": [[8.341, 0.0, 0.0], [-4.17, 7.223, 0.0], [1.755, 0.498, 40.883]], "species": ["Zr", "Ge", "Ge", "Zr", "Zr", "Ge", "Ge", "Zr", "S", "Zr", "Zr", "Zr", "Zr", "S", "Cd", "S", "S", "Cd", "Cd", "Cd", "S", "S", "S", "S", "Cd", "Cd", "Cd", "Cd", "S", "S", "S", "S", "Cd", "Cd", "Cd", "Cd", "S", "S", "S", "S", "Cd", "Cd", "Cd", "Cd", "S", "S", "S", "S", "Cd", "Cd", "Cd", "Cd", "S", "S", "S", "S", "Cd", "Cd", "Cd", "Cd", "S", "S", "S", "S", "Cd", "Cd", "Cd", "Cd", "S", "S", "S", "S", "Zr", "Zr", "Zr", "Zr", "Ge", "Ge", "Zr", "Ge", "Ge", "Zr", "Zr", "Zr", "Ge", "Ge", "Ge", "Ge", "Zr", "Zr", "Zr", "Zr", "Ge", "Ge", "Ge", "Ge", "Zr", "Zr", "Zr", "Zr", "Ge", "Ge", "Ge", "Ge", "Zr", "Zr"], "cartesian_positions_angstrom": [[-3.805, 6.616, -16.686], [6.663, 1.342, -16.655], [2.35, 1.384, -16.635], [0.312, 6.683, -16.629], [0.312, 3.07, -15.717], [2.469, 4.99, -15.577], [-1.828, 4.98, -15.591], [4.541, 2.786, -15.49], [4.495, 0.515, -14.139], [6.998, 0.507, -13.99], [2.014, 0.532, -13.943], [0.345, 5.206, -13.527], [4.408, 5.2, -13.55], [0.424, 2.48, -13.302], [5.52, 2.721, -12.323], [-1.796, 5.565, -12.204], [2.363, 5.698, -12.093], [2.802, 3.132, -11.544], [3.066, 0.49, -10.944], [7.065, 0.948, -10.855], [6.294, 3.498, -9.032], [2.156, 3.549, -8.984], [0.054, 0.016, -8.904], [0.027, 7.157, -8.78], [2.189, 5.911, -8.071], [-2.058, 5.816, -8.058], [0.042, 2.456, -8.033], [4.25, 2.408, -8.031], [2.085, 6.019, -5.5], [4.17, 2.408, -5.5], [-2.085, 6.019, -5.5], [0.0, 2.408, -5.5], [0.0, 0.0, -4.666], [-2.085, 3.612, -4.666], [4.17, 0.0, -4.666], [2.085, 3.612, -4.666], [0.0, 0.0, -2.112], [-2.085, 3.612, -2.112], [4.17, 0.0, -2.112], [2.085, 3.612, -2.112], [2.085, 6.019, -1.277], [4.17, 2.408, -1.277], [-2.085, 6.019, -1.277], [0.0, 2.408, -1.277], [2.085, 6.019, 1.277], [4.17, 2.408, 1.277], [-2.085, 6.019, 1.277], [0.0, 2.408, 1.277], [0.0, 0.0, 2.112], [-2.085, 3.612, 2.112], [4.17, 0.0, 2.112], [2.085, 3.612, 2.112], [0.0, 0.0, 4.666], [-2.085, 3.612, 4.666], [4.17, 0.0, 4.666], [2.085, 3.612, 4.666], [2.085, 6.019, 5.5], [4.17, 2.408, 5.5], [-2.085, 6.019, 5.5], [0.0, 2.408, 5.5], [-2.086, 6.087, 8.035], [4.123, 2.331, 8.044], [0.066, 2.327, 8.044], [2.086, 6.053, 8.081], [2.095, 3.632, 8.844], [-2.072, 3.626, 8.484], [-4.174, 7.183, 9.04], [0.005, 7.185, 9.035], [6.262, 3.218, 10.957], [4.231, 6.754, 11.607], [-0.087, 6.759, 11.596], [2.088, 3.78, 11.467], [4.41, 4.267, 12.203], [-0.233, 4.285, 12.215], [2.097, 7.195, 13.424], [-2.097, 7.174, 13.486], [4.211, 1.946, 13.776], [-0.032, 1.936, 13.759], [2.064, 3.491, 14.648], [4.106, 5.506, 14.68], [0.018, 5.521, 14.677], [6.244, 3.57, 14.802], [4.182, 0.886, 16.262], [0.009, 0.884, 16.255], [2.087, 6.174, 16.293], [-2.075, 6.185, 16.305], [6.252, 2.55, 17.314], [2.082, 2.558, 17.234], [4.177, 4.503, 17.378], [0.008, 4.504, 17.379], [2.091, 7.166, 18.877], [-2.07, 7.169, 18.874], [4.188, 1.9, 19.001], [0.012, 1.89, 18.996], [4.184, 5.514, 19.926], [0.011, 5.515, 19.92], [6.267, 3.567, 20.041], [2.091, 3.578, 20.007], [4.204, 0.86, 21.534], [-0.008, 0.857, 21.53], [2.092, 6.15, 21.643], [-2.073, 6.147, 21.626], [6.266, 2.57, 22.588], [2.093, 2.551, 22.497], [4.175, 4.507, 22.677], [0.018, 4.511, 22.679]]}}], "notes_on_the_results": {"notes": ["in cell 1 the two interfaces together are rich in the semiconductor's anions, as the search could choose among a face's endings and add atoms; a real contact with fewer to draw on could have another barrier", "at electron barriers under 0.18 eV the Fermi level is inside r²SCAN's own conduction band, whose electrons may hold the barrier up", "a negative interface energy may mean that the two crystals gain by reacting, or may come from where a free chemical potential was put in its range. The barrier is that of the arrangements found, and another search could give a different one", "the search could add or remove atoms at the chemical potentials given, as if from a reservoir, and the interface energy includes what that gained; had the two crystals been their only source, with pure elements left over, the same cells would give 1.12 J/m², or less if those elements reacted in turn", "the calculated gap is 0.2 to 0.4 eV narrower than the measured one"]}, "run_times": ["structure search with the learned potential PET-MAD (106 atoms): 619 s on 16 vCPUs (Intel Xeon).", "r²SCAN relaxation in our DFT code (106 atoms): 283 s on 16 vCPUs (Intel Xeon).", "r²SCAN single point in our DFT code (106 atoms): 382 s on 16 vCPUs (AMD EPYC)."]}